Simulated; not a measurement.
{"formula": "BaNi2(PO4)2", "space_group": "R-3", "property": "vacancy", "of": {"defect": "Ba vacancy", "charge": 0}, "method": {"name": "r²SCAN+U (U = 2.4 eV on Ni) supercell, relaxed in a fixed cell", "program": "dft", "known_error": ""}, "notes": ["It is in an antiferromagnetic supercell of 91 atoms that repeats every 10.7 Å.", "In the compound the chemical potential of Ba is at most its element's, and wherever it is lower, the vacancy costs less by as much.", "Only the neutral defect was calculated, though in a crystal with a gap a charged one may cost less.", "The remaining notes are on the crystal's structure and ground state.", "In our tests on oxides of divalent Mn or Ni, the gap in r²SCAN with a U was mostly too narrow, by up to 1.8 eV.", "r²SCAN+U can choose the wrong magnetic order, or give one to a crystal that really has none."], "values": {"formation_energy_with_its_atom_put_in_its_element_eV": 11.83, "element_as": "bcc Ba (space group Im-3m)", "change_of_net_moment_muB": 2.0}, "structure": {"cell": {"a": 4.809, "c": 23.379}, "sites": [["Ba", "3a", 0, 0, 0], ["Ni", "6c", 0, 0, 0.1688], ["P", "6c", 0, 0, 0.4268], ["O", "6c", 0, 0, 0.362], ["O", "18f", 0.0088, 0.3111, 0.5517]], "relaxed_in": "r²SCAN+U (U = 2.4 eV on Ni)", "starting_structure": "a measured one from the Crystallography Open Database"}, "ground_state": {"method": "r²SCAN+U", "program": "dft", "energy_above_hull_meV_per_atom": 0, "magnetic_order": "antiferromagnetic"}, "notes_on_the_results": {"notes": ["Relaxing moves the nearest atoms: 12 O by 0.03 to 0.17 Å outwards.", "The crystal's gap in r²SCAN+U is 4.33 eV, and the vacancy leaves 2.0 empty states about 0.2 eV above the valence band. Further empty levels lie down to about 0.3 eV under the conduction band, and its filled levels lie up to about 0.1 eV above the valence band.", "If Ba's charge in the crystal is +2, as was assumed, its vacancy leaves two holes. A U can hold them on single atoms, so relaxations were started with them on chosen atoms, and with none chosen. In the lowest, no single atom with a U takes up much of them. Of the four starts, two ended in that state. The start on 2 Ni at 3.9 Å ended with them on no single atom with a U, 0.05 eV higher, and with a net moment of 0.0 μB in the cell against the lowest's 2.0. The start with none chosen ended with them on no single atom with a U, 0.05 eV higher, and with a net moment of 0.0 μB in the cell against the lowest's 2.0. No start put a lone hole on a single anion. Other placements may be lower.", "A learned potential (PET-OMat) gave DFT its first guess, and found no other low minimum by pushing the atoms around this vacancy. Two further starting structures for DFT had a new bond between two of the vacancy's anions. Those gave no clearly lower form."]}, "run_times": {"this_property": ["The learned potential PET-OMat, relaxations of a supercell with a vacancy (90 atoms, 1 defect position): 84 s on 16 vCPUs (Intel Xeon).", "r²SCAN+U relaxation in a fixed cell, 12 runs (9 k-points, spin-polarised): from 58 s (90 atoms, 5 steps) to 8.0 min (90 atoms, 14 steps) on 16 vCPUs, summing to 51 min.", "r²SCAN+U single point, 2 runs (13 atoms, spin-polarised): 9 s (63 k-points) and 38 s (189 k-points) on 4 vCPUs.", "r²SCAN+U single point (90 atoms, 3×3×3 k-mesh, spin-polarised): 5.7 min on 16 vCPUs (Intel Xeon).", "Together these used 16 vCPU-hours.", "Its runs, timed or not, include those on the perfect crystal, but not any shared ones behind its element's energy."]}}